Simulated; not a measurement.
{"formula": "Mg2MnNbO6", "space_group": "P1", "property": "effective masses", "method": {"name": "r²SCAN+U without spin–orbit coupling or phonons, as the bare bands' conductivity masses, averaged over each edge's carriers at 300 K", "program": "The DFT code and BoltzTraP2 26.3.1"}, "notes": ["A carrier's mass is the harmonic mean over directions.", "The distance to the next band is the least at one k-point, among the states within 0.1 eV of the edge.", "The moments are held in their order, which a real crystal may have lost at 300 K. Another order, even of nearly the same energy, can halve or double a heavy mass.", "Values are capped at 50 mₑ. A heavier mass is only rough, and the interpolation's noise can make it far too light.", "These masses can depend strongly on the U, and with the same U two codes differed by a quarter in one of our tests. Real carriers in such a crystal may hop as small polarons, which are left out.", "The remaining notes are on the crystal's structure and ground state.", "In our tests on oxides, the gap in r²SCAN with a U missed measured ones by 0.5 eV on average, and was about as often too wide as too narrow.", "r²SCAN+U can choose the wrong magnetic order, or give one to a crystal that really has none."], "caution": "Some of these results are doubtful; see the notes after them.", "structure": {"cell": {"a": 5.053, "b": 5.159, "c": 5.419, "alpha": 62.55, "beta": 89.64, "gamma": 61.61}, "sites": [["Mg", "1a", 0, 0, 0], ["Mg", "1a", 0.5013, 0.0086, 0.4863], ["Mn", "1a", 0.7852, 0.4325, 0.3635], ["Nb", "1a", 0.2866, 0.4274, 0.8632], ["O", "1a", 0.0676, 0.5264, 0.1635], ["O", "1a", 0.2127, 0.8783, 0.6967], ["O", "1a", 0.3905, 0.9503, 0.156], ["O", "1a", 0.5785, 0.2543, 0.6592], ["O", "1a", 0.6883, 0.2482, 0.1701], ["O", "1a", 0.9133, 0.5272, 0.6502]], "relaxed_in": "r²SCAN+U (U = 1.7 eV on Mn)", "starting_structure": "a calculated one from the Alexandria database"}, "values": {"electron_mass_mₑ": 9.8, "electron_masses_by_direction_mₑ": {"at 5° from [101]": 6.0, "at 7° from [10−1]": 8.4, "at 7° from the normal to the ac plane": "over 50"}, "electron_density_of_states_mass_mₑ": 9.3, "effective_density_of_conduction_states_at_300_K_per_cm3": 7.1e+20, "distance_to_the_next_conduction_band_of_its_spin_eV": 1.36, "hole_mass_mₑ": 4.2, "hole_masses_by_direction_mₑ": {"at 21° from [1−11]": 2.2, "at 17° from [10−1]": 6.4, "at 10° from [111]": 10}, "hole_density_of_states_mass_mₑ": 4.7, "effective_density_of_valence_states_at_300_K_per_cm3": 2.6e+20, "distance_to_the_next_valence_band_of_its_spin_eV": 1.03}, "ground_state": {"method": "r²SCAN+U", "program": "dft", "energy_above_hull_meV_per_atom": 48, "magnetic_order": "antiferromagnetic"}, "notes_on_the_results": {"notes": ["Electrons: 5.97 mₑ at 5° from [101], 8.40 at 7° from [10−1] and 51 at 7° from the normal to the ac plane, with a harmonic mean of 9.80. Their density-of-states mass, with all bands and valleys, is 9.27 mₑ. At the edge's own wavevector, the next band of its spin lies 1.61 eV higher. Among the states within 0.1 eV of the edge, that vertical distance falls to about 1.36 eV.", "The gap of these bands, 1.49 eV, is well under HSE06's, 2.89, but HSE06 can overstate the gaps of such compounds, so either may be the nearer.", "The magnetic cell is twice as large as the crystal's primitive cell. That folds the bands, so the next band can be the same one, brought from another wavevector."], "on_the_method": {"known_error": "We have no test on magnets or on bands as narrow as its electrons' and holes', whose masses depend strongly on the functional and the U, and whose real carriers often hop as small polarons."}}, "run_times": {"this_property": ["r²SCAN+U single point with band energies, 4 runs (20 atoms, 192 k-points, spin-polarised): from 63 s (bands at 132 k-points) to 2.7 min (bands at 320 k-points) on 16 vCPUs (AMD EPYC), summing to 6.8 min.", "BoltzTraP2, band interpolation and Boltzmann transport (20 atoms, 4 bands, 395 irreducible k-points): 5 s on 4 vCPUs (Intel Xeon).", "Together these used 1.8 vCPU-hours."]}}